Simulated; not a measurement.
{"formula": "AgBr", "space_group": "Fm-3m", "property": "the optical frequencies, with the atoms that move in each", "method": {"name": "lattice dynamics at Γ, starting from the crystal as relaxed in r²SCAN", "program": "our DFT code", "run_in": "r²SCAN", "as_run": ["Our DFT code calculated the vibrations at Γ by perturbation theory in r²SCAN, for the relaxed crystal."], "in_general": "The harmonic frequencies at the zone centre of the primitive cell are calculated in the ground state's own method and magnetic order, for a metal or an insulator. They leave out the longitudinal shift, anharmonicity and the rest of the zone, so they can't show that a crystal is stable. Against 15 or more crystals' measurements, r²SCAN's and HSE06's highest frequency was typically 2 or 3% off, more if soft. Our DFT code gives the force constants, or VASP the forces on displaced atoms, from which our own scripts take them. The scripts impose the crystal's symmetry and the acoustic sum rule, and find the modes."}, "notes": ["Our DFT code calculated the vibrations at Γ by perturbation theory in r²SCAN, for the relaxed crystal."], "structure": {"cell": {"a": 5.785}, "sites": [["Ag", "4a", 0, 0, 0], ["Br", "4b", 0.5, 0.5, 0.5]], "relaxed_in": "r²SCAN", "starting_structure": "a measured one from the Crystallography Open Database"}, "values": {"lowest_optical_vibration_at_Γ_in_cm⁻¹": 82, "highest_vibration_at_Γ_without_the_longitudinal_shift_in_cm⁻¹": 82}, "notes_on_the_results": {"notes": ["Optical vibrations at Γ in cm⁻¹: 82 (×3). Its kinetic energy is 57% Br and 43% Ag. In a polar crystal these are the transverse frequencies.", "Each element's frequency in cm⁻¹, if one of its atoms moved in every primitive cell, all in step, with the other atoms held, as a root mean square over sites and directions: Ag 54 and Br 63. The root mean square of all the frequencies at Γ, with the three acoustic ones as zero, is 58 cm⁻¹."]}, "run_times": {"this_calculation": ["Our DFT code, r²SCAN DFPT Γ-point phonons with their ground state (2 atoms, 6×6×6 k-mesh): 5 s on 4 vCPUs (Intel Xeon)."]}}